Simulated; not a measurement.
{"formula": "FeNi3Pd", "space_group": "P-1", "property": "magnetocrystalline anisotropy and orbital moments", "method": {"name": "r²SCAN with spin–orbit coupling, in the projected form, by second variation, summed by tetrahedra", "program": "dft", "known_error": "On 20 ferromagnetic metals in our tests, given their measured structures and orders, it had the measured easy direction for 16 and the anisotropy constant within a factor of two for 10, but another order can reverse its sign. r²SCAN has no unique form for spins that can tilt. On 60 random magnets with small cells, in the DFT code but with smearing, older PAW data and coarser k-meshes, the spin–orbit part in its multicollinear form, which we trust less, differed from the projected form's by a median of 21%, and had the other sign for 6. In the projected form, second variation came within 10% of self-consistent runs for 56 of the 58 of those that had both."}, "notes": ["The anisotropy field is 2K/M, the magnetic hardness is √(K/μ₀M²), and the bound on the energy product is for a coercivity as large as that field.", "The anisotropy is for 0 K, and includes the dipolar energy. We haven't tested the orbital moments against measurements.", "An element's sites are numbered as they come in the structure.", "The remaining notes are on the crystal's structure and ground state.", "r²SCAN puts the magnetic metals Cr, Fe and Co too low in energy beside many of their compounds, so one that has been made can seem unstable, most of all where that element is among its competing phases.", "r²SCAN can give a metal moments that are too large, or that the real one lacks, and can choose the wrong order."], "values": {"anisotropy_constant_MJ_per_m3": 0.45, "anisotropy_energy_meV_per_magnetic_atom": 0.041, "easy_axis": "[1 −0.78 −0.78]", "hard_axis": "[−0.32 1 −0.94]", "direction_is_clear_of_the_k_point_error": true, "anisotropy_field_T": 1.0, "magnetic_hardness_parameter": 0.68, "bound_on_the_energy_product_kJ_per_m3": 239, "spin_magnetisation_T": 1.1, "orbital_moments_μB": {"spins along [1 −0.78 −0.78]": {"Fe": 0.057, "Ni1": 0.048, "Ni2": 0.051, "Ni3": 0.06, "Pd1": 0.025, "Pd2": 0.024}, "spins along [1 0.40 0.07]": {"Fe": 0.054, "Ni1": 0.048, "Ni2": 0.058, "Ni3": 0.055, "Pd1": 0.027, "Pd2": 0.025}}}, "structure": {"cell": {"a": 4.411, "b": 5.165, "c": 5.653, "alpha": 76.83, "beta": 75.74, "gamma": 73.37}, "sites": [["Fe", "2i", 0.2189, 0.2931, 0.587], ["Ni", "2i", 0.199, 0.7982, 0.5913], ["Ni", "2i", 0.4038, 0.5944, 0.2103], ["Ni", "2i", 0.4064, 0.0942, 0.2101], ["Pd", "1a", 0, 0, 0], ["Pd", "1c", 0, 0.5, 0]], "relaxed_in": "r²SCAN", "starting_structure": "a calculated one from the Alexandria database"}, "ground_state": {"method": "r²SCAN", "program": "dft", "energy_above_hull_meV_per_atom": 73, "magnetic_order": "ferromagnetic"}, "notes_on_the_results": {"notes": ["Spin–orbit coupling is added to the collinear state by second variation. In r²SCAN the spin moments within atomic spheres are Fe 3.18, Ni1 0.80, Ni2 0.82, Ni3 0.82, Pd1 0.30, Pd2 0.23 μB. The magnetic atoms are taken to be those of Fe, Ni1, Ni2 and Ni3.", "The easiest direction is [1 −0.78 −0.78]. Spins along [1 0.40 0.07] cost 0.041 meV per magnetic atom more, and along [−0.32 1 −0.94], the hardest, 0.063. The barrier between the first two is K = 0.45 MJ/m³, to within about 0.04 from the k-points and how they are summed.", "In meV per magnetic atom, the energy along [1 0.40 0.07] less that along [1 −0.78 −0.78] is made of +0.042 from spin–orbit coupling in second variation with smearing, +0.002 from removing the smearing and −0.003 from the dipolar fields between the atoms (without a sample's shape). Half the change in each element's spin–orbit energy is Fe +0.012, Ni +0.021, Pd +0.009. That splits what two elements cause together equally between them, and would add up to the first part if second order were exact.", "Orbital moments are means over a site's atoms, projected on orthogonalised (Löwdin) atomic orbitals, in second variation, and positive where parallel to the atom's spin.", "The dipolar part is summed over the spin density of the run without spin–orbit coupling. It leaves out each atom's field on itself, taking an atom to be all the points that lie nearest to it.", "In its projected form, r²SCAN sees the spin density only along the direction that is being tested, so a tilt of the spins away from that direction has no exchange field.", "The finest k-mesh has 2,592 points. The directions' energies are summed on it by tetrahedra, which have no smearing but converge more slowly with the k-mesh. The density, the spin and orbital moments and the elements' shares have a Gaussian smearing of 0.1 eV. The PAW data and the cutoff, of 561 eV, are the defaults of the DFT code."]}, "run_times": {"this_property": ["r²SCAN single point (10 atoms, 324 k-points, spin-polarised): 39 s on 8 vCPUs (Intel Xeon).", "NumPy and SciPy, dipolar sum over the spin density: 3 s on 8 vCPUs (Intel Xeon).", "r²SCAN single point with force-theorem magnetic anisotropy, continued from the converged state (10 atoms, 324 k-points, 2,592-point k-mesh for the non-self-consistent bands, spin-polarised): 10 min on 8 vCPUs (Intel Xeon).", "Together these used 89 vCPU-minutes."]}}